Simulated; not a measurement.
{"formula": "Hf3Pd2AuAl3", "space_group": "P-62m", "property": "Mössbauer parameters", "of": {"nucleus": "197Au"}, "method": {"name": "r²SCAN", "program": "dft", "known_error": "Those of linear gold(I) were 11 to 38% too small, and those of square-planar gold(III) up to 1.9 mm/s off, most of all where the measured one is near zero."}, "notes": ["Spin–orbit coupling is left out, which can move the gradients at and beside Hf and Au. In our tests it moved some heavy elements' by next to nothing, and Bi's in Bi₂Se₃ by over half.", "The line was fitted to shifts from −1.47 to +2.45 mm/s, so one outside that range may be further off."], "structure": {"cell": {"a": 6.802, "c": 3.967}, "sites": [["Hf", "3f", 0.4211, 0, 0], ["Pd", "2d", "1/3", "2/3", 0.5], ["Au", "1a", 0, 0, 0], ["Al", "3g", 0.7476, 0, 0.5]], "relaxed_in": "r²SCAN", "starting_structure": "a calculated one from the Open Quantum Materials Database"}, "values": {"sites": {"Au": {"isomer_shift_mm_per_s": null, "quadrupole_splitting_mm_per_s": -1.07, "Vzz_1e21_V_per_m2": -10.1, "asymmetry": 0, "Vzz_axis": "along c"}}}, "ground_state": {"method": "r²SCAN", "program": "dft", "energy_above_hull_meV_per_atom": 61, "magnetic_order": "none"}, "notes_on_the_results": {"notes": ["The parameters are for atoms at rest. Velocities are for the γ ray of 77.3 keV. The splitting has the sign of eQVzz, for the ground level's tabulated quadrupole moment Q of +547 mb (Stone, IAEA, INDC(NDS)-0833, 2021).", "At Au the isomer shift comes out as +5.65 mm/s.", "By Löwdin's projections in the DFT code, Au's d orbitals hold 9.46 electrons, and dxy + dx²−y² − (dxz + dyz)/2 − dz² is −0.01, with z along the axis of Vzz. These counts move charge from anions to cations, so they compare only between sites with like neighbours, and to about 0.03 electron. A positive imbalance makes Vzz more positive, but uneven p orbitals, which aren't counted, often outweigh it.", "The isomer shift is against a source in Pt, from the density at the nucleus by a straight line that is fitted to the measured shifts of 12 sites. It misses those by nearly a fifth of their range, so the shift isn't given as a value."]}, "run_times": {"this_property": ["r²SCAN single point with electric field gradients (9 atoms, 3,024 k-points): 61 s on 4 vCPUs (Intel Xeon).", "r²SCAN single point with electric field gradients on a coarser k-mesh as a check (9 atoms, 1,600 k-points): 47 s on 4 vCPUs (Intel Xeon).", "r²SCAN single point (9 atoms, 832 k-points): 36 s on 4 vCPUs (AMD EPYC).", "Together these used 9.6 vCPU-minutes."]}}